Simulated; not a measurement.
{"series": "exchange with a surface group, as the face changes (reaction: SiH₂Cl₂(g) + H* → SiH₂Cl* + HCl(g); crystal: 4H-SiC; cover of the other sites: H)", "what_changes": "the face", "about": "These values are gathered from the members' own records, and the series may have further members that aren't given here. A pair of members is compared in the methods that have both. The methods disagree on it if two put it in opposite orders, each by more than any stated margin, and it's otherwise too close to tell if one is within that margin. Signs are counted likewise. A percentage is null where the mean size is within the margin. Agreement between methods doesn't show that they're right.", "quantities": [{"quantity": "the barrier from the lowest earlier minimum on the surface to the saddle, in eV", "methods_and_checks": ["Plane-wave PAW DFT on slabs in VASP 6.6.1, with no zero-point terms. A learned potential proposed the structures, r²SCAN+rVV10 converged them, and any other method is a single point on those. This sort of step hasn't been checked against measurements. Where 17 of our saddles' energies from the gas were set against experiments, mostly for small molecules on silicon and metals, r²SCAN+rVV10 was off by 0.38 eV on average (70% of their mean size), and too low in 16. On the same structures the error was 0.30 eV (55%) in rev-vdW-DF2, 0.28 eV (51%) in RPBE. These checks, and any counts of repeated searches, are from calculations in our DFT code, another code. On our DFT code's structures for 81 cases, VASP's barriers and energies differed from that code's by a mean 0.016 eV in r²SCAN+rVV10 (1.4% of their mean size), by 0.009 eV or less in HSE06-D3(BJ) and RPBE (under 1%), and by 0.031 eV in rev-vdW-DF2 (3%). In the 38 quickest of 64 cases that were repeated whole, r²SCAN+rVV10's values differed by a median 0.013 eV (1%). But three of those searches ended with another path or site, and had values up to fourfold, or 1.5 eV, apart. RPBE has no dispersion term, so can put a state that dispersion binds, as it does a large adsorbed molecule, far too high. The methods' agreement is therefore also counted without it. A value “on a cluster” is a hybrid's on the slab, corrected to the named method on a cluster that is cut from it, and so isn't independent of that hybrid's."], "members": [{"member": "(000-1), at a surface C atom", "r²SCAN+rVV10": 2.53, "CCSD(T) on a cluster": 2.65, "HSE06-D3(BJ)": 2.42, "rev-vdW-DF2": 2.4, "RPBE": 3.07, "ωB97M-V on a cluster": 2.6}, {"member": "(11-20), at a surface Si atom", "note": "Its own record lists a doubt.", "r²SCAN+rVV10": 2.7, "CCSD(T) on a cluster": 2.9, "HSE06-D3(BJ)": 2.57, "rev-vdW-DF2": 2.51, "RPBE": 2.84, "ωB97M-V on a cluster": 2.84}], "agreement": {"margin": 0.03, "all methods but CCSD(T) on a cluster and RPBE and ωB97M-V on a cluster": {"on_each_member's_sign": {"agree": 2, "disagree": 0}, "on_each_pair's_order": {"agree": 1, "disagree": 0}}, "all methods": {"on_each_member's_sign": {"agree": 2, "disagree": 0}, "on_each_pair's_order": {"agree": 0, "disagree": 1}}, "HSE06-D3(BJ) against r²SCAN+rVV10": {"on_each_member's_sign": {"agree": 2, "disagree": 0}, "on_each_pair's_order": {"agree": 1, "disagree": 0}, "mean_difference": -0.12, "mean_absolute_difference_as_percent_of_the_mean_size": 4.6, "mean_absolute_difference_in_changes_between_members_as_percent_of_their_mean_size": 11.8}, "rev-vdW-DF2 against r²SCAN+rVV10": {"on_each_member's_sign": {"agree": 2, "disagree": 0}, "on_each_pair's_order": {"agree": 1, "disagree": 0}, "mean_difference": -0.16, "mean_absolute_difference_as_percent_of_the_mean_size": 6.1, "mean_absolute_difference_in_changes_between_members_as_percent_of_their_mean_size": 35.3}, "CCSD(T) on a cluster against r²SCAN+rVV10": {"on_each_member's_sign": {"agree": 2, "disagree": 0}, "on_each_pair's_order": {"agree": 1, "disagree": 0}, "mean_difference": 0.16, "mean_absolute_difference_as_percent_of_the_mean_size": 6.1, "mean_absolute_difference_in_changes_between_members_as_percent_of_their_mean_size": 47.1}, "RPBE against r²SCAN+rVV10": {"on_each_member's_sign": {"agree": 2, "disagree": 0}, "on_each_pair's_order": {"agree": 0, "disagree": 1}, "mean_difference": 0.34, "mean_absolute_difference_as_percent_of_the_mean_size": 13.0, "mean_absolute_difference_in_changes_between_members_as_percent_of_their_mean_size": 235.3}, "ωB97M-V on a cluster against r²SCAN+rVV10": {"on_each_member's_sign": {"agree": 2, "disagree": 0}, "on_each_pair's_order": {"agree": 1, "disagree": 0}, "mean_difference": 0.105, "mean_absolute_difference_as_percent_of_the_mean_size": 4.0, "mean_absolute_difference_in_changes_between_members_as_percent_of_their_mean_size": 41.2}}}, {"quantity": "the largest rise on the whole way from the reactants to the products, any desorption included, in eV", "methods_and_checks": ["Plane-wave PAW DFT on slabs in VASP 6.6.1, with no zero-point terms. A learned potential proposed the structures, r²SCAN+rVV10 converged them, and any other method is a single point on those. This sort of step hasn't been checked against measurements. Where 17 of our saddles' energies from the gas were set against experiments, mostly for small molecules on silicon and metals, r²SCAN+rVV10 was off by 0.38 eV on average (70% of their mean size), and too low in 16. On the same structures the error was 0.30 eV (55%) in rev-vdW-DF2, 0.28 eV (51%) in RPBE. These checks, and any counts of repeated searches, are from calculations in our DFT code, another code. On our DFT code's structures for 81 cases, VASP's barriers and energies differed from that code's by a mean 0.016 eV in r²SCAN+rVV10 (1.4% of their mean size), by 0.009 eV or less in HSE06-D3(BJ) and RPBE (under 1%), and by 0.031 eV in rev-vdW-DF2 (3%). In the 38 quickest of 64 cases that were repeated whole, r²SCAN+rVV10's values differed by a median 0.013 eV (1%). But three of those searches ended with another path or site, and had values up to fourfold, or 1.5 eV, apart. RPBE has no dispersion term, so can put a state that dispersion binds, as it does a large adsorbed molecule, far too high. The methods' agreement is therefore also counted without it. A value “on a cluster” is a hybrid's on the slab, corrected to the named method on a cluster that is cut from it, and so isn't independent of that hybrid's."], "members": [{"member": "(000-1), at a surface C atom", "r²SCAN+rVV10": 2.53, "CCSD(T) on a cluster": 2.65, "HSE06-D3(BJ)": 2.42, "rev-vdW-DF2": 2.4, "RPBE": 3.21, "ωB97M-V on a cluster": 2.6}, {"member": "(11-20), at a surface Si atom", "note": "Its own record lists a doubt.", "r²SCAN+rVV10": 2.7, "CCSD(T) on a cluster": 2.9, "HSE06-D3(BJ)": 2.57, "rev-vdW-DF2": 2.51, "RPBE": 3.0, "ωB97M-V on a cluster": 2.84}], "agreement": {"margin": 0.03, "all methods but CCSD(T) on a cluster and RPBE and ωB97M-V on a cluster": {"on_each_member's_sign": {"agree": 2, "disagree": 0}, "on_each_pair's_order": {"agree": 1, "disagree": 0}}, "all methods": {"on_each_member's_sign": {"agree": 2, "disagree": 0}, "on_each_pair's_order": {"agree": 0, "disagree": 1}}, "HSE06-D3(BJ) against r²SCAN+rVV10": {"on_each_member's_sign": {"agree": 2, "disagree": 0}, "on_each_pair's_order": {"agree": 1, "disagree": 0}, "mean_difference": -0.12, "mean_absolute_difference_as_percent_of_the_mean_size": 4.6, "mean_absolute_difference_in_changes_between_members_as_percent_of_their_mean_size": 11.8}, "rev-vdW-DF2 against r²SCAN+rVV10": {"on_each_member's_sign": {"agree": 2, "disagree": 0}, "on_each_pair's_order": {"agree": 1, "disagree": 0}, "mean_difference": -0.16, "mean_absolute_difference_as_percent_of_the_mean_size": 6.1, "mean_absolute_difference_in_changes_between_members_as_percent_of_their_mean_size": 35.3}, "CCSD(T) on a cluster against r²SCAN+rVV10": {"on_each_member's_sign": {"agree": 2, "disagree": 0}, "on_each_pair's_order": {"agree": 1, "disagree": 0}, "mean_difference": 0.16, "mean_absolute_difference_as_percent_of_the_mean_size": 6.1, "mean_absolute_difference_in_changes_between_members_as_percent_of_their_mean_size": 47.1}, "RPBE against r²SCAN+rVV10": {"on_each_member's_sign": {"agree": 2, "disagree": 0}, "on_each_pair's_order": {"agree": 0, "disagree": 1}, "mean_difference": 0.49, "mean_absolute_difference_as_percent_of_the_mean_size": 18.7, "mean_absolute_difference_in_changes_between_members_as_percent_of_their_mean_size": 223.5}, "ωB97M-V on a cluster against r²SCAN+rVV10": {"on_each_member's_sign": {"agree": 2, "disagree": 0}, "on_each_pair's_order": {"agree": 1, "disagree": 0}, "mean_difference": 0.105, "mean_absolute_difference_as_percent_of_the_mean_size": 4.0, "mean_absolute_difference_in_changes_between_members_as_percent_of_their_mean_size": 41.2}}}, {"quantity": "the saddle's energy from the gas, in eV", "methods_and_checks": ["Plane-wave PAW DFT on slabs in VASP 6.6.1, with no zero-point terms. A learned potential proposed the structures, r²SCAN+rVV10 converged them, and any other method is a single point on those. This sort of step hasn't been checked against measurements. Where 17 of our saddles' energies from the gas were set against experiments, mostly for small molecules on silicon and metals, r²SCAN+rVV10 was off by 0.38 eV on average (70% of their mean size), and too low in 16. On the same structures the error was 0.30 eV (55%) in rev-vdW-DF2, 0.28 eV (51%) in RPBE. These checks, and any counts of repeated searches, are from calculations in our DFT code, another code. On our DFT code's structures for 81 cases, VASP's barriers and energies differed from that code's by a mean 0.016 eV in r²SCAN+rVV10 (1.4% of their mean size), by 0.009 eV or less in HSE06-D3(BJ) and RPBE (under 1%), and by 0.031 eV in rev-vdW-DF2 (3%). In the 38 quickest of 64 cases that were repeated whole, r²SCAN+rVV10's values differed by a median 0.013 eV (1%). But three of those searches ended with another path or site, and had values up to fourfold, or 1.5 eV, apart. RPBE has no dispersion term, so can put a state that dispersion binds, as it does a large adsorbed molecule, far too high. The methods' agreement is therefore also counted without it. A value “on a cluster” is a hybrid's on the slab, corrected to the named method on a cluster that is cut from it, and so isn't independent of that hybrid's."], "members": [{"member": "(000-1), at a surface C atom", "r²SCAN+rVV10": 2.24, "CCSD(T) on a cluster": 2.28, "HSE06-D3(BJ)": 2.0, "rev-vdW-DF2": 2.1, "RPBE": 3.21, "ωB97M-V on a cluster": 2.22}, {"member": "(11-20), at a surface Si atom", "note": "Its own record lists a doubt.", "r²SCAN+rVV10": 2.39, "CCSD(T) on a cluster": 2.51, "HSE06-D3(BJ)": 2.16, "rev-vdW-DF2": 2.19, "RPBE": 3.0, "ωB97M-V on a cluster": 2.45}], "agreement": {"margin": 0.03, "all methods but CCSD(T) on a cluster and RPBE and ωB97M-V on a cluster": {"on_each_member's_sign": {"agree": 2, "disagree": 0}, "on_each_pair's_order": {"agree": 1, "disagree": 0}}, "all methods": {"on_each_member's_sign": {"agree": 2, "disagree": 0}, "on_each_pair's_order": {"agree": 0, "disagree": 1}}, "HSE06-D3(BJ) against r²SCAN+rVV10": {"on_each_member's_sign": {"agree": 2, "disagree": 0}, "on_each_pair's_order": {"agree": 1, "disagree": 0}, "mean_difference": -0.235, "mean_absolute_difference_as_percent_of_the_mean_size": 10.2, "mean_absolute_difference_in_changes_between_members_as_percent_of_their_mean_size": 6.7}, "rev-vdW-DF2 against r²SCAN+rVV10": {"on_each_member's_sign": {"agree": 2, "disagree": 0}, "on_each_pair's_order": {"agree": 1, "disagree": 0}, "mean_difference": -0.17, "mean_absolute_difference_as_percent_of_the_mean_size": 7.3, "mean_absolute_difference_in_changes_between_members_as_percent_of_their_mean_size": 40.0}, "CCSD(T) on a cluster against r²SCAN+rVV10": {"on_each_member's_sign": {"agree": 2, "disagree": 0}, "on_each_pair's_order": {"agree": 1, "disagree": 0}, "mean_difference": 0.08, "mean_absolute_difference_as_percent_of_the_mean_size": 3.5, "mean_absolute_difference_in_changes_between_members_as_percent_of_their_mean_size": 53.3}, "RPBE against r²SCAN+rVV10": {"on_each_member's_sign": {"agree": 2, "disagree": 0}, "on_each_pair's_order": {"agree": 0, "disagree": 1}, "mean_difference": 0.79, "mean_absolute_difference_as_percent_of_the_mean_size": 34.1, "mean_absolute_difference_in_changes_between_members_as_percent_of_their_mean_size": 240.0}, "ωB97M-V on a cluster against r²SCAN+rVV10": {"on_each_member's_sign": {"agree": 2, "disagree": 0}, "on_each_pair's_order": {"agree": 1, "disagree": 0}, "mean_difference": 0.02, "mean_absolute_difference_as_percent_of_the_mean_size": 1.7, "mean_absolute_difference_in_changes_between_members_as_percent_of_their_mean_size": 53.3}}}, {"quantity": "the adsorption energy, in eV", "methods_and_checks": ["Plane-wave PAW DFT on slabs in VASP 6.6.1, with no zero-point terms. A learned potential proposed the structures, r²SCAN+rVV10 converged them, and any other method is a single point on those. This sort of step hasn't been checked against measurements. Where 17 of our saddles' energies from the gas were set against experiments, mostly for small molecules on silicon and metals, r²SCAN+rVV10 was off by 0.38 eV on average (70% of their mean size), and too low in 16. On the same structures the error was 0.30 eV (55%) in rev-vdW-DF2, 0.28 eV (51%) in RPBE. These checks, and any counts of repeated searches, are from calculations in our DFT code, another code. On our DFT code's structures for 81 cases, VASP's barriers and energies differed from that code's by a mean 0.016 eV in r²SCAN+rVV10 (1.4% of their mean size), by 0.009 eV or less in HSE06-D3(BJ) and RPBE (under 1%), and by 0.031 eV in rev-vdW-DF2 (3%). In the 38 quickest of 64 cases that were repeated whole, r²SCAN+rVV10's values differed by a median 0.013 eV (1%). But three of those searches ended with another path or site, and had values up to fourfold, or 1.5 eV, apart. RPBE has no dispersion term, so can put a state that dispersion binds, as it does a large adsorbed molecule, far too high. The methods' agreement is therefore also counted without it. A value “on a cluster” is a hybrid's on the slab, corrected to the named method on a cluster that is cut from it, and so isn't independent of that hybrid's."], "members": [{"member": "(000-1), at a surface C atom", "r²SCAN+rVV10": -0.29, "CCSD(T) on a cluster": -0.37, "HSE06-D3(BJ)": -0.42, "rev-vdW-DF2": -0.3, "RPBE": 0.14, "ωB97M-V on a cluster": -0.38}, {"member": "(11-20), at a surface Si atom", "note": "Its own record lists a doubt.", "r²SCAN+rVV10": -0.31, "CCSD(T) on a cluster": -0.39, "HSE06-D3(BJ)": -0.42, "rev-vdW-DF2": -0.32, "RPBE": 0.16, "ωB97M-V on a cluster": -0.39}], "agreement": {"margin": 0.03, "all methods but CCSD(T) on a cluster and RPBE and ωB97M-V on a cluster": {"on_each_member's_sign": {"agree": 2, "disagree": 0}, "on_each_pair's_order": {"agree": 0, "disagree": 0, "too_close_to_tell": 1}}, "all methods": {"on_each_member's_sign": {"agree": 0, "disagree": 2}, "on_each_pair's_order": {"agree": 0, "disagree": 0, "too_close_to_tell": 1}}, "HSE06-D3(BJ) against r²SCAN+rVV10": {"on_each_member's_sign": {"agree": 2, "disagree": 0}, "on_each_pair's_order": {"agree": 0, "disagree": 0, "too_close_to_tell": 1}, "mean_difference": -0.12, "mean_absolute_difference_as_percent_of_the_mean_size": 40.0, "mean_absolute_difference_in_changes_between_members_as_percent_of_their_mean_size": null}, "rev-vdW-DF2 against r²SCAN+rVV10": {"on_each_member's_sign": {"agree": 2, "disagree": 0}, "on_each_pair's_order": {"agree": 0, "disagree": 0, "too_close_to_tell": 1}, "mean_difference": -0.01, "mean_absolute_difference_as_percent_of_the_mean_size": 3.3, "mean_absolute_difference_in_changes_between_members_as_percent_of_their_mean_size": null}, "CCSD(T) on a cluster against r²SCAN+rVV10": {"on_each_member's_sign": {"agree": 2, "disagree": 0}, "on_each_pair's_order": {"agree": 0, "disagree": 0, "too_close_to_tell": 1}, "mean_difference": -0.08, "mean_absolute_difference_as_percent_of_the_mean_size": 26.7, "mean_absolute_difference_in_changes_between_members_as_percent_of_their_mean_size": null}, "RPBE against r²SCAN+rVV10": {"on_each_member's_sign": {"agree": 0, "disagree": 2}, "on_each_pair's_order": {"agree": 0, "disagree": 0, "too_close_to_tell": 1}, "mean_difference": 0.45, "mean_absolute_difference_as_percent_of_the_mean_size": 150.0, "mean_absolute_difference_in_changes_between_members_as_percent_of_their_mean_size": null}, "ωB97M-V on a cluster against r²SCAN+rVV10": {"on_each_member's_sign": {"agree": 2, "disagree": 0}, "on_each_pair's_order": {"agree": 0, "disagree": 0, "too_close_to_tell": 1}, "mean_difference": -0.085, "mean_absolute_difference_as_percent_of_the_mean_size": 28.3, "mean_absolute_difference_in_changes_between_members_as_percent_of_their_mean_size": null}}}, {"quantity": "the reaction energy, in eV", "methods_and_checks": ["Plane-wave PAW DFT on slabs in VASP 6.6.1, with no zero-point terms. A learned potential proposed the structures, r²SCAN+rVV10 converged them, and any other method is a single point on those. This sort of step hasn't been checked against measurements. Where 17 of our saddles' energies from the gas were set against experiments, mostly for small molecules on silicon and metals, r²SCAN+rVV10 was off by 0.38 eV on average (70% of their mean size), and too low in 16. On the same structures the error was 0.30 eV (55%) in rev-vdW-DF2, 0.28 eV (51%) in RPBE. These checks, and any counts of repeated searches, are from calculations in our DFT code, another code. On our DFT code's structures for 81 cases, VASP's barriers and energies differed from that code's by a mean 0.016 eV in r²SCAN+rVV10 (1.4% of their mean size), by 0.009 eV or less in HSE06-D3(BJ) and RPBE (under 1%), and by 0.031 eV in rev-vdW-DF2 (3%). In the 38 quickest of 64 cases that were repeated whole, r²SCAN+rVV10's values differed by a median 0.013 eV (1%). But three of those searches ended with another path or site, and had values up to fourfold, or 1.5 eV, apart. RPBE has no dispersion term, so can put a state that dispersion binds, as it does a large adsorbed molecule, far too high. The methods' agreement is therefore also counted without it. A value “on a cluster” is a hybrid's on the slab, corrected to the named method on a cluster that is cut from it, and so isn't independent of that hybrid's."], "members": [{"member": "(000-1), at a surface C atom", "r²SCAN+rVV10": 0.53, "CCSD(T) on a cluster": 0.3, "HSE06-D3(BJ)": 0.28, "rev-vdW-DF2": 0.45, "RPBE": 1.02, "ωB97M-V on a cluster": 0.33}, {"member": "(11-20), at a surface Si atom", "note": "Its own record lists a doubt.", "r²SCAN+rVV10": 0.94, "CCSD(T) on a cluster": 0.8, "HSE06-D3(BJ)": 0.67, "rev-vdW-DF2": 0.82, "RPBE": 1.25, "ωB97M-V on a cluster": 0.84}], "agreement": {"margin": 0.03, "all methods but CCSD(T) on a cluster and RPBE and ωB97M-V on a cluster": {"on_each_member's_sign": {"agree": 2, "disagree": 0}, "on_each_pair's_order": {"agree": 1, "disagree": 0}}, "all methods": {"on_each_member's_sign": {"agree": 2, "disagree": 0}, "on_each_pair's_order": {"agree": 1, "disagree": 0}}, "HSE06-D3(BJ) against r²SCAN+rVV10": {"on_each_member's_sign": {"agree": 2, "disagree": 0}, "on_each_pair's_order": {"agree": 1, "disagree": 0}, "mean_difference": -0.26, "mean_absolute_difference_as_percent_of_the_mean_size": 35.4, "mean_absolute_difference_in_changes_between_members_as_percent_of_their_mean_size": 4.9}, "rev-vdW-DF2 against r²SCAN+rVV10": {"on_each_member's_sign": {"agree": 2, "disagree": 0}, "on_each_pair's_order": {"agree": 1, "disagree": 0}, "mean_difference": -0.1, "mean_absolute_difference_as_percent_of_the_mean_size": 13.6, "mean_absolute_difference_in_changes_between_members_as_percent_of_their_mean_size": 9.8}, "CCSD(T) on a cluster against r²SCAN+rVV10": {"on_each_member's_sign": {"agree": 2, "disagree": 0}, "on_each_pair's_order": {"agree": 1, "disagree": 0}, "mean_difference": -0.185, "mean_absolute_difference_as_percent_of_the_mean_size": 25.2, "mean_absolute_difference_in_changes_between_members_as_percent_of_their_mean_size": 22.0}, "RPBE against r²SCAN+rVV10": {"on_each_member's_sign": {"agree": 2, "disagree": 0}, "on_each_pair's_order": {"agree": 1, "disagree": 0}, "mean_difference": 0.4, "mean_absolute_difference_as_percent_of_the_mean_size": 54.4, "mean_absolute_difference_in_changes_between_members_as_percent_of_their_mean_size": 43.9}, "ωB97M-V on a cluster against r²SCAN+rVV10": {"on_each_member's_sign": {"agree": 2, "disagree": 0}, "on_each_pair's_order": {"agree": 1, "disagree": 0}, "mean_difference": -0.15, "mean_absolute_difference_as_percent_of_the_mean_size": 20.4, "mean_absolute_difference_in_changes_between_members_as_percent_of_their_mean_size": 24.4}}}]}